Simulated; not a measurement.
{"formula": "ScZrPd", "space_group": "P4mm", "property": "optical response and colour of a metal", "method": {"name": "r²SCAN", "program": "dft", "known_error": "In our tests on 21 metals, its reflectance near 633 nm missed the measured one by 4 percentage points in the median, but by 19 to 28 in copper, TiN and AuAl₂, and in an earlier test by 38 in VN."}, "notes": ["The spectrum is that of independent particles, without local fields or spin–orbit coupling. The free electrons' damping isn't calculated, but taken as 0.1 eV. The transitions between bands are smeared by 0.1 eV, and their lifetimes, which would smooth peaks and dips, are left out.", "A reflectance is a flat surface's at normal incidence, and the colour is that of its mirror reflection in daylight. They and ε are means over polarisations. The film is free-standing and has that mean ε, and the sunlight is AM1.5G. The sphere is far smaller than the wavelength, and a value for a range is a mean over photon energy.", "These are the figures of the magnetic order that is given, and can change much with that order. The plasma energy and colour can be far off if the moments are false.", "The lowest plasmon is taken as the first energy at which ε₁ rises through zero with an ε₂ under 2, or under 5 if that zero is sharp. The strongest peak of energy loss can lie far higher. Over 8 eV ε₁ often grazes zero, so the plasmon can be many eV wide, and another zero could have counted. Its energy hasn't been tested against measurement."], "caution": "The crystal's structure or ground state is in some doubt; see the notes after the results.", "values": {"unscreened_plasma_energy_of_free_electrons_eV": 3.87, "least_unscreened_plasma_energy_over_polarisations_eV": 3.42, "polarisation_of_plasmon_and_onset": "across c", "lowest_plasmon_eV": 11.89, "interband_onset_eV": null, "reflectance_percent": {"450 nm": 47, "550 nm": 59, "633 nm": 61, "650 nm": 62}, "permittivity_at_633_nm": {"ε1": -7.3, "ε2": 16}, "interband_ε2": {"0.5 eV": 81, "0.75 eV": 51, "1 eV": 38, "1.25 eV": 31, "1.5 eV": 28, "2 eV": 16, "3 eV": 8.2, "5 eV": 10}, "plasmonic_quality_−ε1/ε2_at_633_nm": 0.45, "colour_CIELAB": {"L*": 81, "a*": -1, "b*": 11, "C*": 11}, "sunlight_absorbed_by_an_opaque_piece_percent": 38, "daylight_through_a_10_nm_film_percent": 31, "width_of_hyperbolic_range_eV": 0.0, "absorption_of_a_small_sphere_in_water_um2_per_um3": {"400 to 700 nm": 23, "700 to 1350 nm": 4.7}, "mean_interband_ε2_from_800_to_2500_nm": 43}, "structure": {"cell": {"a": 3.27, "c": 11.189}, "sites": [["Sc", "1a", 0, 0, 0], ["Sc", "1a", 0, 0, 0.2959], ["Zr", "1a", 0, 0, 0.6026], ["Zr", "1b", 0.5, 0.5, 0.7923], ["Pd", "1b", 0.5, 0.5, 0.1488], ["Pd", "1b", 0.5, 0.5, 0.4437]], "relaxed_in": "r²SCAN", "starting_structure": "a calculated one from the Alexandria database"}, "ground_state": {"method": "r²SCAN", "program": "dft", "energy_above_hull_meV_per_atom": 52, "magnetic_order": "ferromagnetic", "kind_of_order_is_decided_in_this_method": false}, "notes_on_the_results": {"notes": ["The free electrons' plasma energy is 3.87 eV (4.1 across c and 3.4 along c). The plasmon is given for light polarised across c, where the crystal conducts best. That polarisation's ε₁ first rises through zero at 3.04 eV, but with an ε₂ of 8.1 that is too damped to count as a plasmon. The lowest zero that is sharp, or has little loss, is the plasmon at 11.89 eV.", "Up to 8 eV, the mean ε₂ of the transitions between bands has a local peak of 13 at 4.6 eV. For light polarised across c, the ε₂ of the transitions between bands is already over 1 at 0.3 eV, the lowest energy that is looked at, so no onset is given. A clear window, in which it stays under 1 just above the plasmon, is looked for only where the plasmon lies under 5 eV.", "At 633 nm, depending on the polarisation, it reflects 62% across c and 58% along c, a contrast of 4 points.", "The absorption of a small sphere of it in water has no strong, clear peak between 0.5 and 5 eV, but rises to 51 μm² per μm³ by 5 eV. The sphere's plasmon needs ε₁ near −3.5 and a small ε₂.", "From 4.58 eV to 4.77 eV, ε₁ is negative for one polarisation and positive for another, and that is the widest of several such stretches. But to count as hyperbolic it has to be larger in size than ε₂ in both, and no such range is 0.05 eV wide. Within that stretch it comes nearest at 4.68 eV, where ε is −1.6 + 13i across c and 1.5 + 12i along c.", "The remaining notes are on the crystal's structure and ground state.", "The magnetic order is undecided, since the lowest states are too close to rank with confidence. DFT often gives a metal weak moments that the real one lacks, so this one's may not be real."]}, "run_times": {"this_property": ["r²SCAN single point with independent-particle optics (6 atoms, 968 k-points, 484-point k-mesh for the optics, 109 bands, k·p interpolation between the k-points, spin-polarised): 4.2 min on 4 vCPUs (Intel Xeon)."]}}